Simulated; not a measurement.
{"formula": "FeCl2", "space_group": "C2/m", "property": "an error bar on a formation energy", "method": {"name": "BEEF-vdW's ensemble, starting from the crystal as relaxed in r²SCAN+U+rVV10 (U = 2.5 eV on Fe)", "program": "VASP 6.6.1", "settings": {"compare": "elements"}, "run_in": "BEEF-vdW", "as_run": ["Energies in BEEF-vdW, by VASP. Each spread is one standard deviation over its ensemble of functionals, with the structures and densities held.", "The crystal was relaxed again in BEEF-vdW, from its ground state's magnetic order, and its volume grew by 7.2% and its space group became R-3m.", "In BEEF-vdW the crystal relaxed again into space group R-3m. So a difference from a value for the ground state's structure may be partly the structure's."], "by_quantity": ["formation energy: BEEF-vdW, with its ensemble's spread"], "in_general": "The crystal, its elements and competing phases are relaxed in BEEF-vdW, which has an ensemble of variants (Wellendorff et al., 2012). All variants are GGAs with the same dispersion, so their spread misses shared errors. Of our 124 nonmagnetic compounds, 65% had a measured enthalpy within one spread. BEEF-vdW's formation enthalpies averaged 0.18 eV per atom too shallow for insulators, 0.12 for carbides, nitrides and borides, and about right for intermetallics. VASP gives the energies, their parts, forces and stresses, and ASE makes the ensemble's members from the parts. Our own scripts step the structures to their minima, take differences between phases, and work out the members' spread and shares."}, "notes": ["Energies in BEEF-vdW, by VASP. Each spread is one standard deviation over its ensemble of functionals, with the structures and densities held.", "It wasn't set against any competing phase.", "BEEF-vdW is run without the Hubbard U that the ground state had on Fe, so a partly filled shell's gap may shrink or close.", "All the ensemble's functionals are GGAs, so its spread leaves out what a U or exact exchange would do to d or f electrons with moments. Our 124 test compounds had no moments."], "values": {"formation_energy_in_BEEF-vdW_in_eV_per_atom": "-0.879 (relaxed again into space group R-3m)", "spread_of_the_formation_energy_over_BEEF-vdW's_ensemble_in_eV_per_atom": "0.204 (relaxed again into space group R-3m)"}, "structure": {"cell": {"a": 6.283, "b": 3.543, "c": 6.211, "beta": 110.34}, "sites": [["Fe", "2a", 0, 0, 0], ["Cl", "4i", 0.2529, 0, 0.7629]], "relaxed_in": "r²SCAN+U+rVV10 (U = 2.5 eV on Fe)", "starting_structure": "a calculated one from the Materials Project"}, "notes_on_the_results": {"notes": ["The crystal was relaxed again in BEEF-vdW, from its ground state's magnetic order, and its volume grew by 7.2% and its space group became R-3m.", "Formation energy: −0.879 eV per atom, with a spread of 0.204, from ferromagnetic bcc Fe (space group Im-3m) and Cl₂ molecules.", "In BEEF-vdW the crystal relaxed again into space group R-3m. So a difference from a value for the ground state's structure may be partly the structure's."], "on_the_method": {"uncertainty_of_the_calculation": {"formation energy": "0.2 eV per atom"}}}, "run_times": {"this_calculation": ["VASP, BEEF-vdW single point (6 atoms, 36 k-points, spin-polarised, light settings): 59 s on 16 vCPUs (Intel Xeon).", "The learned potential PET-OMat, finite-difference Hessian to precondition DFT's relaxation, 2 runs (6 atoms): 8 to 9 s each on 4 vCPUs (Intel Xeon).", "VASP, BEEF-vdW relaxation, 2 runs (6 atoms, spin-polarised, 5 steps): 9.1 min (160 k-points) and 50 min (363 k-points) on 16 vCPUs (Intel Xeon).", "VASP, BEEF-vdW single point with its error ensemble, 3 runs: from 33 s (1 atom, 21×21×21 k-mesh, spin-polarised) to 22 min (6 atoms, 363 k-points, spin-polarised) on 16 vCPUs, summing to 25 min.", "Together these used 23 vCPU-hours."]}}